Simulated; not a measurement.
{"material": "amorphous SiO₂/largely crystalline HfO₂ with an oxide layer of 75% Sc and 25% Ta", "family": "dipole layers between amorphous silica and largely crystalline hafnia", "design": {"dopant": "Ta", "codopant": "Sc", "share": 75}, "added_cations_1e14_per_cm2": {"Sc": 5.44, "Ta": 1.81}, "method": "Learned potentials made this structure. NEP89 quenched the two films, and PET-MAD relaxed them, and then, with every mass set to 25 u, melted the middle of the stack at 5000 K, held it at 3200 K for 4.5 ps, cooled it to 1400 K in 9 ps and then to 100 K, and relaxed it. r²SCAN at 500 eV (PAW, Γ point, dipole correction) then relaxed it for up to 12 steps, towards 0.12 eV/Å. Atoms tagged 0 stayed where the potentials put them, and those tagged 2 moved as one body. The undoped stacks' and crystalline oxides' values were calculated beforehand in the DFT code, with the same PAW files. A threshold shift is the vacuum step of a blank, which is the same stack with a layer of HfO₂, less this stack's.", "check_against_measurements": "This method missed its check: for six elements, differences between mean shifts were 0.32 V off, where 0.25 was allowed and predicting no change gives 0.44. That supports a large change's direction, and not its size. The other quantities are unchecked. Measured with Sc alone, in other stacks: −0.05 V for a whole film of its oxide, with fixed charge taken out (Adachi et al., ECS Transactions 11(4), 157, 2007).", "limits": "There is no silicon channel, gate metal or fixed charge, and the layer was put at the interface by hand. The potentials have no explicit long-range electrostatics. PET-MAD's energies favour large dipoles more than r²SCAN's do, so it probably exaggerates differences between layers. The slab's free faces can set its gap. The melt's height is fixed by an assumed volume for each oxide, which the added thickness mostly repeats.", "note": "This is one small glass. Its step scatters from glass to glass by 0.6 to 1.2 V, depending on the layer, so only the mean of many is a prediction. A state's shares are as the DFT code divides it among the atoms, and another division would give other shares.", "zero_of_the_shifts": "The blank only adds HfO₂ to HfO₂, which should shift nothing, yet its vacuum step lies 0.26 ± 0.05 V from that of the stack with no layer, for an unknown cause. So the zero of these shifts is unsure by about that much, and those from the blank were mostly more negative than the measured ones. This layer's mean shift is negative from the blank and positive from the stack with no layer, so the calculation doesn't show which way it moves a threshold.", "threshold_shift_of_all_cells_V": {"mean": -0.131, "standard_error": 0.081, "cells": 126, "mean_from_the_stack_with_no_layer": 0.129}, "r2SCAN": {"vacuum_step_hafnia_less_silica_eV": -1.409, "slab_gap_eV": 4.138, "highest_filled_state_shares": {"O": 0.94, "Si": 0.0, "Hf": 0.06, "Sc": 0.0, "Ta": 0.0}, "lowest_empty_state_shares": {"O": 0.32, "Si": 0.0, "Hf": 0.12, "Sc": 0.26, "Ta": 0.3}, "threshold_shift_V": -0.281, "largest_force_left_eV_per_angstrom": 0.1, "dopants": {"Sc": {"effective_coordination_number": 4.63, "oxygen_bond_angstrom": 2.064, "share_of_its_oxygens_on_Si": 0.27, "share_of_its_oxygens_on_Hf": 0.77}, "Ta": {"effective_coordination_number": 4.28, "oxygen_bond_angstrom": 1.878, "share_of_its_oxygens_on_Si": 0.0, "share_of_its_oxygens_on_Hf": 0.62}}, "Si_O_Si_bridges": 44, "oxygens_on_one_Si": 8, "O_O_bonds": 0}, "structure_from_the_learned_potentials": {"cell_angstrom": [10.5, 10.5, 29.0], "elements": "O O O O O O O O O Si O O Si Si O Si Si Si O O O O O O O Si O O O O O Si O O O O O O O O O O Si Si Si O Si O O O Si O O O Si Si O O Si Si Si O Si O Si Si O O Si O Si Si O Hf O O O O O O O Hf Hf O O O Hf Hf O Hf O O O Hf Hf O Hf O O O Hf O O O O O O Hf O O O O Hf O O Hf O Hf Hf O O O O Hf O Hf O O O O O Hf O Hf Hf O Hf Hf O Hf O Hf O O O Sc O Sc O O Sc O O O Ta O Sc O O O O Sc Sc O O Ta", "tags": "1001000100101011101011011101100011011110001100100000001011101111101100002221211212211121211222111111121212112122211111221221121112222212212221221111111111111111111111", "positions_angstrom": [[2.251, 2.401, 10.336], [7.977, 2.748, 6.932], [0.426, 9.484, 7.514], [1.202, 8.185, 11.002], [2.584, 2.646, 5.804], [4.185, 0.449, 6.266], [9.515, 9.741, 5.328], [1.596, 5.647, 9.936], [2.039, 4.202, 7.831], [7.746, 1.691, 8.128], [1.615, 4.13, 12.154], [6.371, 1.012, 7.671], [2.688, 1.083, 9.508], [0.568, 9.525, 5.888], [5.589, 5.822, 11.079], [5.255, 4.912, 9.723], [1.434, 5.613, 11.536], [9.56, 9.828, 8.302], [6.55, 9.984, 10.29], [1.297, 8.131, 5.391], [8.525, 6.087, 10.196], [4.276, 0.754, 9.613], [8.597, 4.931, 5.691], [9.071, 8.033, 11.822], [7.489, 1.971, 9.718], [5.918, 4.833, 15.303], [0.085, 3.268, 6.303], [7.756, 5.91, 12.662], [6.08, 9.841, 16.17], [8.351, 9.051, 7.547], [9.152, 0.88, 8.132], [5.559, 10.349, 6.924], [3.728, 2.618, 12.538], [10.4, 5.858, 12.045], [2.138, 6.81, 7.566], [1.992, 10.385, 10.332], [9.717, 9.541, 9.876], [5.838, 1.334, 11.751], [5.851, 3.218, 15.664], [9.245, 4.48, 8.274], [2.243, 1.184, 7.957], [7.773, 6.522, 7.642], [8.946, 6.451, 11.697], [2.584, 9.104, 11.173], [9.147, 3.828, 6.766], [1.614, 5.299, 5.508], [5.134, 2.756, 11.741], [8.038, 7.598, 5.305], [1.598, 0.23, 5.555], [6.657, 4.666, 8.901], [1.607, 3.85, 6.312], [4.051, 5.562, 8.824], [10.165, 6.702, 6.671], [6.602, 9.758, 5.784], [7.158, 0.889, 10.918], [1.216, 6.734, 6.231], [3.018, 9.88, 15.91], [7.126, 7.08, 17.774], [5.035, 9.798, 9.687], [2.69, 1.112, 6.388], [6.274, 5.292, 12.458], [2.637, 6.426, 12.237], [10.281, 8.978, 11.294], [4.02, 8.756, 10.44], [2.195, 2.657, 11.946], [8.066, 5.465, 8.822], [4.806, 3.47, 10.31], [8.42, 0.868, 11.904], [8.619, 6.443, 6.269], [5.19, 9.317, 8.156], [2.451, 5.576, 8.579], [8.099, 9.102, 5.935], [5.536, 4.055, 21.878], [4.067, 7.556, 23.265], [2.771, 2.309, 23.64], [4.417, 7.636, 17.809], [5.213, 9.305, 23.691], [6.92, 5.882, 20.049], [0.156, 0.426, 15.032], [8.066, 4.057, 21.688], [8.442, 8.627, 15.503], [6.653, 5.805, 22.168], [1.402, 2.309, 22.165], [4.184, 5.943, 19.759], [6.699, 2.223, 19.968], [1.822, 2.688, 15.845], [1.404, 9.307, 22.163], [0.51, 5.982, 18.129], [10.464, 2.305, 23.692], [2.912, 0.518, 19.52], [7.503, 5.182, 15.424], [2.772, 9.31, 23.638], [2.77, 5.812, 23.639], [4.066, 0.556, 23.268], [8.312, 3.916, 19.618], [7.001, 9.254, 19.931], [2.864, 4.242, 19.613], [7.244, 0.979, 17.691], [9.56, 3.193, 13.971], [1.618, 9.269, 20.08], [2.949, 6.775, 14.126], [2.817, 7.557, 21.68], [1.594, 5.81, 20.028], [5.211, 5.805, 23.69], [9.474, 9.358, 19.871], [8.021, 5.808, 23.644], [4.41, 3.884, 18.299], [5.834, 2.355, 18.113], [0.286, 4.058, 21.878], [9.696, 3.001, 16.571], [0.288, 7.558, 21.878], [10.465, 9.307, 23.691], [9.317, 7.557, 23.27], [4.247, 1.251, 18.244], [9.308, 2.218, 19.533], [9.816, 1.217, 13.296], [7.013, 4.123, 18.08], [8.119, 7.62, 19.541], [4.065, 4.055, 23.268], [8.067, 0.557, 21.686], [9.601, 7.63, 17.965], [8.023, 2.309, 23.645], [8.068, 7.556, 21.686], [0.367, 9.22, 18.463], [2.096, 2.396, 20.009], [6.654, 2.308, 22.17], [9.408, 10.446, 17.501], [1.476, 7.842, 14.671], [5.398, 5.477, 13.849], [2.816, 0.558, 21.682], [5.538, 0.558, 21.878], [9.319, 0.556, 23.269], [0.288, 0.557, 21.874], [1.402, 5.809, 22.164], [3.157, 7.742, 19.578], [5.213, 2.306, 23.695], [6.654, 9.307, 22.168], [8.255, 0.506, 19.518], [5.54, 7.556, 21.877], [9.316, 4.056, 23.272], [8.022, 9.31, 23.643], [5.613, 5.797, 18.338], [2.814, 4.058, 21.684], [10.464, 5.808, 23.693], [10.233, 5.668, 16.265], [3.253, 3.927, 16.4], [1.475, 0.374, 18.083], [8.154, 3.117, 15.403], [2.895, 9.328, 12.73], [1.918, 4.536, 17.806], [0.486, 1.467, 16.695], [8.096, 1.08, 14.831], [6.311, 3.674, 12.422], [2.394, 5.096, 15.022], [4.474, 8.883, 16.346], [9.479, 5.467, 19.312], [1.644, 9.721, 14.212], [1.687, 7.658, 18.085], [4.903, 5.478, 16.368], [4.527, 7.805, 14.888], [4.1, 9.422, 19.701], [8.53, 6.809, 16.296], [0.502, 4.093, 15.158], [0.079, 9.907, 12.585], [1.211, 1.714, 12.777], [7.95, 10.281, 16.146]]}, "structure_after_r2SCAN": {"cell_angstrom": [10.5, 10.5, 29.0], "elements": "O O O O O O O O O Si O O Si Si O Si Si Si O O O O O O O Si O O O O O Si O O O O O O O O O O Si Si Si O Si O O O Si O O O Si Si O O Si Si Si O Si O Si Si O O Si O Si Si O Hf O O O O O O O Hf Hf O O O Hf Hf O Hf O O O Hf Hf O Hf O O O Hf O O O O O O Hf O O O O Hf O O Hf O Hf Hf O O O O Hf O Hf O O O O O Hf O Hf Hf O Hf Hf O Hf O Hf O O O Sc O Sc O O Sc O O O Ta O Sc O O O O Sc Sc O O Ta", "tags": "1001000100101011101011011101100011011110001100100000001011101111101100002221211212211121211222111111121212112122211111221221121112222212212221221111111111111111111111", "positions_angstrom": [[2.294, 2.466, 10.351], [7.977, 2.748, 6.932], [0.426, 9.484, 7.514], [1.11, 8.27, 10.98], [2.584, 2.646, 5.804], [4.185, 0.449, 6.266], [9.515, 9.741, 5.328], [1.565, 5.666, 9.917], [2.039, 4.202, 7.831], [7.746, 1.691, 8.128], [1.609, 4.212, 12.155], [6.371, 1.012, 7.671], [2.681, 1.138, 9.512], [0.568, 9.525, 5.888], [5.613, 5.944, 10.991], [5.267, 4.956, 9.712], [1.431, 5.688, 11.522], [9.56, 9.828, 8.302], [6.468, 10.046, 10.339], [1.297, 8.131, 5.391], [8.572, 6.124, 10.172], [4.264, 0.791, 9.604], [8.597, 4.931, 5.691], [9.037, 8.111, 11.85], [7.438, 2.019, 9.692], [5.728, 5.355, 15.223], [0.085, 3.268, 6.303], [7.736, 6.003, 12.616], [5.848, 10.478, 15.976], [8.351, 9.051, 7.547], [9.152, 0.88, 8.132], [5.559, 10.349, 6.924], [3.722, 2.731, 12.6], [10.404, 5.953, 12.086], [2.138, 6.81, 7.566], [1.961, 10.458, 10.334], [9.653, 9.574, 9.872], [5.85, 1.479, 11.809], [5.637, 3.748, 15.625], [9.245, 4.48, 8.274], [2.243, 1.184, 7.957], [7.773, 6.522, 7.642], [8.948, 6.532, 11.676], [2.513, 9.137, 11.124], [9.147, 3.828, 6.766], [1.614, 5.299, 5.508], [5.136, 2.891, 11.84], [8.038, 7.598, 5.305], [1.598, 0.23, 5.555], [6.657, 4.666, 8.901], [1.607, 3.85, 6.312], [4.051, 5.562, 8.824], [10.165, 6.702, 6.671], [6.602, 9.758, 5.784], [7.092, 0.962, 10.904], [1.216, 6.734, 6.231], [2.861, 10.478, 15.687], [6.87, 7.746, 17.57], [4.989, 9.823, 9.676], [2.69, 1.112, 6.388], [6.211, 5.502, 12.423], [2.612, 6.564, 12.15], [10.214, 9.091, 11.309], [3.952, 8.786, 10.402], [2.215, 2.746, 11.96], [8.066, 5.465, 8.822], [4.831, 3.556, 10.391], [8.383, 0.943, 11.832], [8.619, 6.443, 6.269], [5.19, 9.317, 8.156], [2.451, 5.576, 8.579], [8.099, 9.102, 5.935], [5.287, 4.773, 21.67], [3.818, 8.273, 23.057], [2.522, 3.026, 23.432], [4.168, 8.233, 17.642], [4.964, 10.023, 23.483], [6.68, 6.604, 19.86], [-0.047, 0.824, 14.934], [7.817, 4.774, 21.48], [8.19, 9.215, 15.337], [6.404, 6.523, 21.961], [1.153, 3.026, 21.957], [3.922, 6.633, 19.618], [6.471, 2.907, 19.753], [1.542, 3.296, 15.645], [1.154, 10.025, 21.955], [0.286, 6.651, 17.891], [10.215, 3.023, 23.484], [2.648, 1.24, 19.282], [7.31, 5.698, 15.293], [2.523, 10.028, 23.43], [2.521, 6.529, 23.431], [3.817, 1.273, 23.06], [8.058, 4.593, 19.414], [6.732, 9.957, 19.714], [2.609, 4.945, 19.416], [6.979, 1.609, 17.486], [9.513, 3.535, 13.631], [1.362, 9.974, 19.876], [2.842, 7.365, 13.948], [2.567, 8.275, 21.473], [1.334, 6.524, 19.815], [4.962, 6.522, 23.483], [9.211, 10.046, 19.672], [7.772, 6.526, 23.436], [4.174, 4.572, 18.164], [5.61, 3.041, 17.842], [0.037, 4.776, 21.671], [9.404, 3.623, 16.215], [0.038, 8.275, 21.67], [10.216, 10.025, 23.483], [9.068, 8.274, 23.063], [3.958, 2.017, 18.004], [9.069, 2.904, 19.268], [9.732, 1.522, 13.174], [6.742, 4.823, 17.923], [7.848, 8.339, 19.324], [3.816, 4.772, 23.061], [7.818, 1.275, 21.478], [9.357, 8.285, 17.77], [7.774, 3.027, 23.438], [7.819, 8.274, 21.478], [0.115, 9.887, 18.271], [1.824, 3.101, 19.813], [6.405, 3.025, 21.963], [9.146, 11.106, 17.318], [1.341, 8.325, 14.619], [5.262, 5.879, 13.704], [2.567, 1.275, 21.474], [5.289, 1.275, 21.67], [9.07, 1.273, 23.061], [0.039, 1.275, 21.666], [1.153, 6.526, 21.957], [2.898, 8.433, 19.373], [4.964, 3.024, 23.487], [6.405, 10.024, 21.96], [7.993, 1.211, 19.303], [5.291, 8.274, 21.669], [9.067, 4.774, 23.064], [7.773, 10.027, 23.435], [5.351, 6.461, 18.195], [2.565, 4.775, 21.476], [10.215, 6.525, 23.485], [10.026, 6.284, 16.035], [3.001, 4.51, 16.24], [1.219, 1.039, 17.853], [7.974, 3.639, 14.947], [2.825, 9.314, 12.698], [1.676, 5.187, 17.606], [0.194, 2.093, 16.482], [7.907, 1.594, 14.576], [6.24, 3.873, 12.57], [2.214, 5.664, 14.84], [4.289, 9.473, 16.181], [9.252, 6.089, 19.041], [1.522, 10.186, 14.077], [1.444, 8.346, 17.876], [4.693, 6.067, 16.203], [4.433, 8.33, 14.782], [3.83, 10.132, 19.411], [8.296, 7.389, 16.127], [0.315, 4.704, 14.876], [0.004, 10.112, 12.515], [1.264, 1.762, 12.784], [7.715, 10.874, 15.964]]}, "run_times": ["melt and quench of 2 cells with the learned potential PET-MAD, 64 runs (166 atoms): 2,144 to 5,477 s each on 4 vCPUs (AMD EPYC, Intel Xeon).", "r²SCAN relaxation, 127 runs (166 atoms): 121 to 1,001 s each on 16 vCPUs (AMD EPYC, Intel Xeon).", "HSE06 single point, 4 runs (166 atoms): 422 to 528 s each on 16 vCPUs (AMD EPYC)."]}